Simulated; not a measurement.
{"formula": "CaMn2(PO4)2", "space_group": "C2/c", "property": "electric field gradients and quadrupole couplings", "method": {"name": "r²SCAN+U (U = 1.7 eV on Mn)", "program": "dft", "known_error": "In our tests on 74 crystals, none a known magnet or with a U, 83 quadrupole couplings lay typically 10% from the measured ones, but small ones can be far off, and in four salts with nearly degenerate d orbitals Fe's Mössbauer splittings were mostly 1.6 to 3 times too large."}, "notes": ["The gradients are for atoms at rest. Vzz is the tensor's principal value of largest size. A coupling is the size of eQVzz/h, for the isotope's tabulated quadrupole moment Q (Stone, IAEA, INDC(NDS)-0833, 2021). A site's number counts its element's sites in the structure's order.", "The gradients are those of the magnetic state, whose order, uneven filling of the orbitals or slight distortion can give a site a gradient or an asymmetry that the structure's symmetry forbids. Where it makes a site's atoms differ, the largest is given. An NQR line leaves out the hyperfine field of that order, which would split it.", "The remaining notes are on the crystal's structure and ground state.", "In our tests on oxides of divalent Mn or Ni, the gap in r²SCAN with a U was mostly too narrow, by up to 1.8 eV.", "r²SCAN+U can choose the wrong magnetic order, or give one to a crystal that really has none."], "caution": "Some of these results are doubtful; see the notes after them.", "structure": {"cell": {"a": 16.468, "b": 5.129, "c": 17.589, "beta": 116.47}, "sites": [["Ca", "8f", 0.2366, 0.0922, 0.1542], ["Mn", "4a", 0, 0, 0], ["Mn", "4e", 0, 0.692, 0.25], ["Mn", "8f", 0.1201, 0.4461, 0.9603], ["P", "8f", 0.0968, 0.4683, 0.6315], ["P", "8f", 0.1592, 0.0436, 0.3904], ["O", "8f", 0.0121, 0.4737, 0.6479], ["O", "8f", 0.0781, 0.3389, 0.0571], ["O", "8f", 0.1062, 0.0185, 0.9422], ["O", "8f", 0.1094, 0.1939, 0.603], ["O", "8f", 0.1162, 0.095, 0.8037], ["O", "8f", 0.1657, 0.3414, 0.3829], ["O", "8f", 0.182, 0.4423, 0.2087], ["O", "8f", 0.2451, 0.424, 0.0645]], "relaxed_in": "r²SCAN+U (U = 1.7 eV on Mn)", "starting_structure": "a calculated one from the Materials Project"}, "values": {"sites": {"Ca": {"Vzz_1e21_V_per_m2": 1.53, "asymmetry": 0.76, "isotope": "43Ca", "quadrupole_coupling_size_MHz": 1.51, "highest_NQR_line_MHz": 0.303}, "Mn1": {"Vzz_1e21_V_per_m2": 7.31, "asymmetry": 0.43, "Vzz_axis": "at 90° to its shortest bond (to O)", "isotope": "55Mn", "quadrupole_coupling_size_MHz": 58.3, "highest_NQR_line_MHz": 16.9}, "Mn2": {"Vzz_1e21_V_per_m2": 3.81, "asymmetry": 0.24, "Vzz_axis": "along b", "isotope": "55Mn", "quadrupole_coupling_size_MHz": 30.4, "highest_NQR_line_MHz": 9.03}, "Mn3": {"Vzz_1e21_V_per_m2": 8.36, "asymmetry": 0.29, "Vzz_axis": "at 87° to its shortest bond (to O)", "isotope": "55Mn", "quadrupole_coupling_size_MHz": 66.7, "highest_NQR_line_MHz": 19.7}, "P1": {"Vzz_1e21_V_per_m2": -1.49, "asymmetry": 0.98}, "P2": {"Vzz_1e21_V_per_m2": -0.88, "asymmetry": 0.05}, "O1": {"Vzz_1e21_V_per_m2": 8.51, "asymmetry": 0.66, "isotope": "17O", "quadrupole_coupling_size_MHz": 5.27, "highest_NQR_line_MHz": 1.48}, "O2": {"Vzz_1e21_V_per_m2": 8.97, "asymmetry": 0.28, "isotope": "17O", "quadrupole_coupling_size_MHz": 5.55, "highest_NQR_line_MHz": 1.64}, "O3": {"Vzz_1e21_V_per_m2": 8.53, "asymmetry": 0.52, "isotope": "17O", "quadrupole_coupling_size_MHz": 5.28, "highest_NQR_line_MHz": 1.51}, "O4": {"Vzz_1e21_V_per_m2": 8.14, "asymmetry": 0.39, "isotope": "17O", "quadrupole_coupling_size_MHz": 5.04, "highest_NQR_line_MHz": 1.47}, "O5": {"Vzz_1e21_V_per_m2": 8.59, "asymmetry": 0.17, "isotope": "17O", "quadrupole_coupling_size_MHz": 5.32, "highest_NQR_line_MHz": 1.59}, "O6": {"Vzz_1e21_V_per_m2": 8.58, "asymmetry": 0.36, "isotope": "17O", "quadrupole_coupling_size_MHz": 5.31, "highest_NQR_line_MHz": 1.56}, "O7": {"Vzz_1e21_V_per_m2": 8.37, "asymmetry": 0.24, "isotope": "17O", "quadrupole_coupling_size_MHz": 5.18, "highest_NQR_line_MHz": 1.54}, "O8": {"Vzz_1e21_V_per_m2": 8.77, "asymmetry": 0.23, "isotope": "17O", "quadrupole_coupling_size_MHz": 5.43, "highest_NQR_line_MHz": 1.61}}}, "ground_state": {"method": "r²SCAN+U", "program": "dft", "energy_above_hull_meV_per_atom": 5, "magnetic_order": "ferrimagnetic"}, "notes_on_the_results": {"notes": ["By Löwdin's projections, Mn1's d orbitals hold 5.19 electrons, and dxy + dx²−y² − (dxz + dyz)/2 − dz² is +0.04, with z along the axis of Vzz; Mn2's d orbitals hold 5.21 electrons, and dxy + dx²−y² − (dxz + dyz)/2 − dz² is +0.02, with z along the axis of Vzz; Mn3's d orbitals hold 5.20 electrons, and dxy + dx²−y² − (dxz + dyz)/2 − dz² is +0.05, with z along the axis of Vzz. These counts move charge from anions to cations, so they compare only between sites with like neighbours, and to about 0.03 electron. A positive imbalance makes Vzz more positive, but uneven p orbitals, which aren't counted, often outweigh it.", "Where the asymmetry is near 1, Vzz's sign and axis say little.", "The remaining notes are on the crystal's structure and ground state.", "The crystal's relaxation began in space group Cc with 52 atoms in the primitive cell, and ended within 0.03 Å of the higher symmetry of space group C2/c."]}, "run_times": {"this_property": ["r²SCAN+U single point with electric field gradients (52 atoms, 100 k-points, spin-polarised): 4.2 min on 16 vCPUs (Intel Xeon).", "r²SCAN+U single point (52 atoms, 100 k-points, spin-polarised): 6.1 min on 16 vCPUs (Intel Xeon).", "Together these used 2.7 vCPU-hours."]}}